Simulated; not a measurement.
{"formula": "TaV2Ru3", "space_group": "P4/mmm", "property": "relaxed structure and formation energy", "method": {"name": "r²SCAN", "program": "dft", "known_error": "On alloys and other crystals with few anions or none in our tests, it missed measured formation enthalpies by 0.05 eV per atom and volumes by 1.5% on average. Its competing phases and elements may have used any of our builds. Put on one zero, their energies agreed within 0.13 meV per atom in nine of ten, but about one magnetic run in fifty ended in another state."}, "notes": ["A learned potential took the relaxation's first steps, and DFT finished it. No distortion of lower symmetry was looked for, except any that an order of spins or orbitals brings, so the crystal may be unstable against one.", "The values with spin–orbit coupling rest on a further run, with no atom moved. All the others leave it out.", "The hull is built from a list of measured and predicted phases of these elements, in the same method. Most of those were relaxed by a learned potential and then loosely by DFT, which in a few left the potential's cell as it was.", "In our tests the cohesive energies of 22 transition metals missed by 0.4 eV per atom on average, and a compound carries its elements' errors in proportion.", "The states at the Fermi level are averaged over about 0.1 eV.", "A label such as Ru1 counts that element's sites, in the structure's order.", "The formation energy is relative to bcc Ta, bcc V and hcp Ru.", "Our list of phases has no other structure of this formula, so none was compared."], "values": {"formation_energy_eV_per_atom": -0.336, "energy_above_hull_meV_per_atom": 47, "cohesive_energy_eV_per_atom": 6.37, "band_gap_eV": 0.0, "states_at_fermi_level_per_eV_per_atom": 0.74, "unenhanced_sommerfeld_coefficient_mJ_per_K2_per_mol_of_atoms": 1.75, "density_g_per_cm3": 11.44, "volume_Å3_per_atom": 14.18, "magnetic_order": "none", "formation_energy_with_spin_orbit_eV_per_atom": -0.337, "band_gap_with_spin_orbit_eV": 0.0, "states_at_fermi_level_with_spin_orbit_per_eV_per_atom": 0.75, "dimensions_of_bonding": 3, "is_polar": false, "nearest_neighbours_Å": {"V–Ru": 2.49, "Ta–Ru": 2.87}, "neighbours": {"Ta": "8 Ru at 2.87 Å, 4 Ta at 2.94 Å and 2 V at 3.36 Å", "V": "8 Ru (4 at 2.49 and 4 at 2.61 Å), 5 V (4 at 2.94 and 1 at 3.15 Å) and 1 Ta at 3.36 Å", "Ru1": "8 V at 2.61 Å and 6 Ru (4 at 2.94 and 2 at 2.95 Å)", "Ru2": "4 V at 2.49 Å, 4 Ta at 2.87 Å and 5 Ru (4 at 2.94 and 1 at 2.95 Å)"}, "lowest_mixture_of_other_formulas": [{"formula": "Ta2VRu5", "space_group": "Pbam", "share_of_atoms": 0.533, "formation_energy_eV_per_atom": -0.384, "structure_is_by_analogy": true}, {"formula": "V2Ru", "space_group": "I4/mmm", "share_of_atoms": 0.4, "formation_energy_eV_per_atom": -0.374, "structure_is_from": "OQMD"}, {"formula": "TaRu", "space_group": "P2/m", "share_of_atoms": 0.067, "formation_energy_eV_per_atom": -0.429, "structure_is_from": "our own calculations"}], "energy_above_that_mixture_meV_per_atom": 47}, "structure": {"cell": {"a": 2.937, "c": 9.86}, "sites": [["Ta", "1a", 0, 0, 0], ["V", "2g", 0, 0, 0.3405], ["Ru", "1d", 0.5, 0.5, 0.5], ["Ru", "2h", 0.5, 0.5, 0.2004]], "relaxed_in": "r²SCAN", "before_relaxation": {"source": "a calculated one from the Alexandria database", "space_group": "P4/mmm", "cell": {"a": 2.957, "c": 9.928}, "sites": [["Ta", "1a", 0, 0, 0], ["V", "2g", 0, 0, 0.3405], ["Ru", "1d", 0.5, 0.5, 0.5], ["Ru", "2h", 0.5, 0.5, 0.1973]]}}, "notes_on_the_results": {"notes": ["No lower state came from starting with parallel or opposed spins. The first, coarse run had moments, which died in the relaxation."]}, "run_times": {"relaxation_and_ground_state": ["The learned potential PET-OMat, first guess at the structure, which DFT may not use (6 atoms): 12 s on 4 vCPUs (AMD EPYC).", "r²SCAN single point, 10 runs: from 7 s (6 atoms, 512 k-points, light settings) to 28 s (12 atoms, 256 k-points, spin-polarised, light settings) on 4 vCPUs (AMD EPYC), summing to 3.2 min.", "r²SCAN single point (12 atoms, 256 k-points, spin-polarised, light settings): 14 s on 16 vCPUs (AMD EPYC).", "r²SCAN relaxation, 3 runs (6 atoms): from 8 s (1,014 k-points, 4 steps) to 11 s (486 k-points, spin-polarised, 5 steps) on 16 vCPUs (AMD EPYC), summing to 28 s.", "r²SCAN single point with band energies (6 atoms, 512 k-points, bands at 247 k-points): 18 s on 4 vCPUs (AMD EPYC).", "r²SCAN single point with density of states (6 atoms, 200 k-points, 1,600-point k-mesh for the density of states): 10 s on 4 vCPUs (AMD EPYC).", "r²SCAN+SOC single point with density of states (6 atoms, 200 k-points, 1,600-point k-mesh for the density of states): 19 s on 16 vCPUs (AMD EPYC).", "Together these used 32 vCPU-minutes."]}}